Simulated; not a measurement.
{"formula": "Co2GeO3", "space_group": "P-1", "property": "phonon spectrum", "method": {"name": "harmonic phonons by finite displacements in r²SCAN+U", "program": "The DFT code for the forces and phonopy 4.13 for the interpolation, with our own scripts for the force constants and sums", "known_error": "In our tests of r²SCAN on magnetic insulators, mostly with a U, the highest optical frequency at Γ, without any longitudinal shift, was typically 1% from the measured one and at worst 35% (17 crystals), and the entropy, which lacks the spins' part, up to 22% too low (4)."}, "notes": ["The force constants are from frozen waves at 8 distinct wavevectors, on a superlattice that is at least 10 Å across.", "The LO–TO splitting is from Born charges and ε∞ found by perturbation theory with PBEsol+U, on the crystal as relaxed in PBEsol+U, with a U of 3.32 eV on Co, so the longitudinal modes and the highest frequency are less sure than the rest.", "The optical frequencies at Γ are without the shift of the longitudinal modes.", "The sums over the modes are given whether or not the crystal survives to each temperature, and leave out anharmonicity, thermal expansion and the spins' part.", "An instability between the calculated wavevectors could be missed, as could a weak one to a uniform strain.", "The Debye temperature is that of a Debye spectrum with the same mean frequency, and can lie far from the usual one, which rests on the sound waves.", "The dispersion's lines are in the reciprocal axes of the conventional cell, and run from Γ up to the wave that doubles the primitive cell. A point with * is interpolated, which is least sure for the lowest branches, and can make a real mode imaginary. At ζ = 0 the longitudinal modes have their shift for that direction.", "Wavevectors q are in the reciprocal axes of the conventional cell.", "The remaining notes are on the crystal's structure and ground state.", "In our tests on oxides, the gap in r²SCAN with a U missed measured ones by 0.5 eV on average, and was about as often too wide as too narrow.", "r²SCAN+U can choose the wrong magnetic order, or give one to a crystal that really has none."], "caution": "The crystal's structure or ground state is in some doubt; see the notes after the results.", "structure": {"cell": {"a": 5.024, "b": 5.338, "c": 6.082, "alpha": 90.89, "beta": 92.87, "gamma": 113.14}, "sites": [["Co", "2i", 0.0222, 0.3579, 0.2044], ["Co", "2i", 0.2265, 0.9274, 0.3757], ["Ge", "2i", 0.3891, 0.3154, 0.7594], ["O", "2i", 0.0423, 0.2849, 0.8819], ["O", "2i", 0.1794, 0.2737, 0.4857], ["O", "2i", 0.3607, 0.9505, 0.718]], "relaxed_in": "r²SCAN+U (U = 2.3 eV on Co)", "starting_structure": "a calculated one from the Alexandria database"}, "values": {"has_imaginary_modes": false, "highest_frequency_cm-1": 692, "optical_frequencies_at_gamma_cm-1": [88, 106, 126, 131, 149, 156, 170, 173, 193, 195, 223, 227, 247, 261, 282, 285, 293, 297, 315, 325, 376, 382, 423, 430, 454, 465, 467, 490, 491, 539, 564, 636, 664], "highest_longitudinal_frequency_at_gamma_cm-1": 689, "frequencies_at_zone_boundary_cm-1": {"q = (1/2, 1/2, 0)": [51, 73, 94, 111, 113, 128, 135, 138, 158, 159, 174, 176, 186, 193, 252, 259, 260, 272, 286, 307, 312, 314, 336, 338, 410, 413, 433, 458, 498, 506, 509, 526, 546, 557, 638, 676], "q = (0, 0, 1/2)": [54, 65, 84, 94, 112, 123, 131, 138, 158, 159, 164, 189, 196, 202, 234, 252, 264, 276, 288, 298, 304, 319, 342, 352, 394, 424, 448, 448, 473, 478, 480, 496, 584, 599, 641, 692], "q = (0, 1/2, 1/2)": [62, 74, 83, 100, 116, 121, 127, 140, 144, 169, 169, 174, 200, 226, 234, 241, 267, 276, 287, 301, 316, 326, 339, 342, 405, 431, 431, 452, 469, 471, 479, 502, 586, 609, 636, 671], "q = (1/2, 1/2, 1/2)": [64, 93, 100, 100, 113, 132, 140, 145, 151, 155, 161, 186, 196, 203, 222, 253, 269, 270, 284, 304, 309, 314, 342, 349, 402, 405, 440, 449, 478, 487, 516, 527, 568, 591, 652, 660], "q = (0, 1/2, 0)": [70, 80, 87, 91, 101, 123, 129, 144, 151, 156, 158, 169, 192, 212, 231, 261, 266, 275, 282, 309, 325, 326, 334, 346, 400, 433, 435, 454, 465, 476, 494, 537, 563, 587, 643, 655], "q = (1/2, 0, 0)": [79, 81, 88, 100, 122, 123, 135, 138, 170, 170, 171, 177, 192, 198, 234, 240, 274, 289, 292, 292, 318, 319, 326, 358, 395, 406, 440, 446, 460, 484, 522, 538, 562, 564, 644, 672], "q = (1/2, 0, 1/2)": [79, 85, 105, 112, 120, 129, 137, 149, 157, 157, 160, 176, 193, 195, 245, 253, 271, 289, 291, 303, 305, 320, 335, 339, 391, 407, 438, 443, 468, 470, 509, 512, 587, 601, 650, 657]}, "dispersion_cm-1": {"(ζ, 0, 0)": {"ζ = 0": [0, 0, 0, 88, 106, 126, 131, 149, 165, 170, 173, 193, 195, 223, 230, 255, 261, 282, 286, 295, 297, 315, 328, 376, 389, 423, 444, 454, 467, 481, 491, 537, 564, 566, 636, 671], "ζ = 1/4*": [47, 55, 84, 94, 106, 129, 133, 149, 160, 169, 171, 184, 194, 207, 231, 247, 272, 285, 291, 293, 309, 315, 327, 367, 389, 423, 428, 458, 462, 482, 511, 538, 560, 567, 640, 671], "ζ = 1/2": [79, 81, 88, 100, 122, 123, 135, 138, 170, 170, 171, 177, 192, 198, 234, 240, 274, 289, 292, 292, 318, 319, 326, 358, 395, 406, 440, 446, 460, 484, 522, 538, 562, 564, 644, 672]}, "(0, ζ, 0)": {"ζ = 0": [0, 0, 0, 88, 106, 126, 131, 149, 160, 170, 174, 193, 195, 225, 228, 250, 261, 282, 286, 296, 297, 315, 349, 376, 394, 423, 431, 454, 467, 467, 491, 539, 564, 572, 636, 665], "ζ = 1/4*": [41, 48, 61, 91, 107, 125, 132, 141, 156, 164, 168, 186, 194, 215, 232, 254, 266, 278, 284, 301, 308, 322, 339, 367, 397, 428, 433, 454, 466, 471, 493, 537, 563, 580, 638, 661], "ζ = 1/2": [70, 80, 87, 91, 101, 123, 129, 144, 151, 156, 158, 169, 192, 212, 231, 261, 266, 275, 282, 309, 325, 326, 334, 346, 400, 433, 435, 454, 465, 476, 494, 537, 563, 587, 643, 655]}, "(0, 0, ζ)": {"ζ = 0": [0, 0, 0, 88, 106, 126, 131, 149, 156, 170, 173, 193, 195, 223, 230, 247, 261, 282, 285, 293, 297, 315, 328, 376, 391, 423, 454, 455, 467, 468, 491, 493, 564, 609, 636, 682], "ζ = 1/4*": [34, 40, 69, 95, 111, 116, 128, 143, 156, 164, 165, 193, 199, 218, 232, 240, 270, 274, 289, 298, 299, 318, 330, 367, 392, 423, 450, 451, 471, 475, 482, 497, 572, 607, 638, 687], "ζ = 1/2": [54, 65, 84, 94, 112, 123, 131, 138, 158, 159, 164, 189, 196, 202, 234, 252, 264, 276, 288, 298, 304, 319, 342, 352, 394, 424, 448, 448, 473, 478, 480, 496, 584, 599, 641, 692]}}, "density_of_states": {"bin_width_cm-1": 40, "percent_of_modes": [0, 5, 9, 12, 10, 5, 8, 11, 7, 2, 6, 7, 6, 2, 4, 2, 4, 0]}, "mean_frequency_cm-1": 305, "mean_frequency_by_element_cm-1": {"Co": 191, "Ge": 210, "O": 413}, "debye_temperature_of_the_mean_frequency_K": 585, "widest_gap_cm-1": 21, "branch_groups": [{"branches": 24, "range_cm-1": [0, 376], "kinetic_energy_percent": {"Co": 48, "O": 30, "Ge": 22}}, {"branches": 10, "range_cm-1": [382, 611], "kinetic_energy_percent": {"O": 88}}, {"branches": 2, "range_cm-1": [632, 692], "kinetic_energy_percent": {"O": 94}}], "zero_point_energy_meV_per_atom": 56.7, "vibrational_free_energy_meV_per_atom": {"50 K": 56, "100 K": 55, "200 K": 43, "298 K": 24, "600 K": -73, "1000 K": -258}, "vibrational_entropy_J_per_K_mol_atoms": {"50 K": 1.7, "100 K": 6.0, "200 K": 15.1, "298 K": 22.6, "600 K": 38.1, "1000 K": 50.4}, "isochoric_heat_capacity_J_per_K_mol_atoms": {"50 K": 3.7, "100 K": 9.4, "200 K": 16.8, "298 K": 20.3, "600 K": 23.6, "1000 K": 24.4}, "isochoric_specific_heat_at_298_K_J_per_g_K": 0.511, "mean_on_site_force_constant_N_per_m": {"Co": 160, "Ge": 261, "O": 182}, "rms_displacement_along_one_axis_at_298_K_Å": {"Co": 0.091, "Ge": 0.084, "O": 0.093}, "rms_displacement_along_one_axis_at_0_K_Å": {"Co": 0.044, "Ge": 0.04, "O": 0.057}, "rms_displacement_by_axis_at_298_K_Å": {"Co": {"a": 0.093, "b": 0.098, "c": 0.081}, "Ge": {"a": 0.077, "b": 0.095, "c": 0.084}, "O": {"a": 0.09, "b": 0.101, "c": 0.088}}}, "ground_state": {"method": "r²SCAN+U", "program": "dft", "energy_above_hull_meV_per_atom": 261, "magnetic_order": "antiferromagnetic"}, "notes_on_the_results": {"notes": ["The zone's boundary is listed only where a wave doubles the cell. The softest mode there has 61% of its kinetic energy on Co, 24% on Ge and 15% on O. Co moves furthest.", "The forces are those of its calculated antiferromagnetic order at 0 K.", "The remaining notes are on the crystal's structure and ground state.", "The crystal's relaxation began in space group C2/c with 12 atoms in the primitive cell, and didn't keep that symmetry.", "The lowest calculated mixture of competing phases rests on the fitted energy of Co, with which that metal's compounds are usually off by 0.1 eV for each of its atoms, and seldom by over 0.3. Alloys and other metal-rich compounds of Co are left out in r²SCAN+U, and one of them might lower the mixture."]}, "run_times": {"this_property": ["r²SCAN+U single point, 163 runs (spin-polarised): from 29 s (24 atoms, 96 k-points) to 5.1 min (48 atoms, 48 k-points) on 16 vCPUs, summing to 5.7 h.", "PBEsol+U single point, 4 runs (24 atoms, spin-polarised): from 10 s (18 k-points, light settings) to 32 s (32 k-points) on 4 vCPUs (AMD EPYC), summing to 75 s.", "PBEsol+U single point (24 atoms, 126 k-points, spin-polarised): 20 s on 16 vCPUs (AMD EPYC).", "PBEsol+U search for the lowest filling of the orbitals, 2 runs (24 atoms, 12 k-points, spin-polarised, light settings): 15 to 98 s each on 4 vCPUs (AMD EPYC).", "PBEsol+U relaxation (24 atoms, 32 k-points, spin-polarised, 7 steps): 19 s on 16 vCPUs (AMD EPYC).", "PBEsol+U single point with band energies, 3 runs (24 atoms, 126 k-points, spin-polarised): from 22 s (bands at 30 k-points) to 59 s (bands at 140 k-points) on 16 vCPUs (AMD EPYC), summing to 1.9 min.", "PBEsol+U DFPT permittivity and Born charges with their ground state (24 atoms, 80 k-points, 320-point k-mesh for the field's response in a reduced basis, spin-polarised): 8.8 min on 32 vCPUs (AMD EPYC).", "phonopy, phonon spectrum and thermal properties from given force constants (12 atoms): 16 s on 4 vCPUs (Intel Xeon).", "phonopy, phonon density of states from given force constants (12 atoms): 7 s on 4 vCPUs (Intel Xeon).", "phonopy, phonon dispersion from given force constants (12 atoms): 2 s on 4 vCPUs (Intel Xeon).", "Together these used 97 vCPU-hours."]}}